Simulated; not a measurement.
{"formula": "Al4SbAs3", "space_group": "P-43m", "property": "barrier to an ion's migration", "of": {"ion": "Al", "charge": 3, "mechanism": "vacancy", "path": "the easiest"}, "method": {"name": "r²SCAN+rVV10 in a supercell, on paths from nudged elastic bands in the learned potential PET-MAD", "program": "The DFT code, with UPET 0.3.1 and ASE 3.30 for the paths"}, "notes": ["The barrier is the least energy, above the lowest form of one isolated vacancy, at which the hops that were found join into an endless path. The energy to make the vacancy, its binding to other defects, and zero-point motion are left out.", "The supercell has 64 atoms and repeats every 11.6 Å, with the crystal's lattice held. The vacancy is made by removing Al³⁺, against a uniform background charge, so no polaron goes with it. A real vacancy may take a lower charge than that.", "The potential's own values come from structures that the learned potential PET-MAD relaxed and DFT didn't. The potential was trained on r²SCAN, and has no notion of charge.", "The limiting hop is that of DFT's path, and needn't be the one that sets the potential's own barrier.", "Fixed settings of the search for hops, unless a run says otherwise: BFGS relaxes the defect's forms to 0.015 eV/Å or for 150 steps, whichever comes first. A band starts with 5 to 9 images between its ends, and has springs of 1 eV/Å² and the improved tangent. FIRE moves it to 0.3 eV/Å or for 25 steps, and then, with its top image climbing and looser limits for the others, to 0.04 eV/Å or for 80 steps. A band that passes a resting place is split there. A top image that hasn't settled is then moved on its own, by BFGS. A hop is given up if its ends relax to other places, if over 0.12 eV/Å is left on its top image, or if an atom jumps over 2.2 Å between images. In a larger cell BFGS relaxes each form and saddle to 0.01 eV/Å or for 110 steps, with a saddle kept from moving along its band. Any band still running 120 minutes into the search is stopped, and so is any relaxation at 180 minutes.", "Fixed settings of DFT's correction of a hop: it takes up to 10 quasi-Newton steps, which start from the potential's force constants and move no atom over 0.2 Å. They end once the next is predicted to change the energy by under 0.02 eV, or 0.06 after the last that is allowed, and that change is added. A saddle whose first forces reach 0.15 eV/Å (rms) is also tested by a step off it, if any step is left.", "The values leave out spin–orbit coupling.", "The remaining notes are on the crystal's structure and ground state.", "Without spin–orbit coupling, a narrow gap in r²SCAN+rVV10 of a compound of Sb, Te, Hg or Tl can be too wide as well as too narrow.", "With spin–orbit coupling a gap in r²SCAN+rVV10 is usually too narrow, so it needn't be nearer the real one than the gap without."], "caution": "Some of these results are doubtful; see the notes after them.", "values": {"barrier_eV": 1.53, "path_crosses_the_crystal": "in all three directions", "hops_calculated_in_DFT": [{"between": "two Al sites", "length_Å": 4.1, "direction": "along ⟨110⟩", "saddle_above_the_lowest_form_eV": 1.53}, {"between": "two Al sites", "length_Å": 4.24, "direction": "along ⟨110⟩", "saddle_above_the_lowest_form_eV": 1.88}, {"between": "two Al sites", "length_Å": 3.94, "direction": "along ⟨110⟩", "saddle_above_the_lowest_form_eV": 2.04}], "neighbours_of_the_moving_ion": {"at_the_limiting_saddle": "1 As at 2.33 Å and 2 Sb at 2.79 Å", "nearest_other_atom_there": "As at 2.82 Å", "nearest_As_there_had_they_not_moved": "2.05 Å", "nearest_As_when_it_is_on_its_lattice_site": "3 at 2.48 Å"}, "by_the_learned_potential_alone": {"barrier_without_size_correction_eV": 1.58, "energies_along_the_limiting_hop_without_size_correction_eV": [0.0, 0.35, 1.21, 1.57, 1.62, 1.58, 1.29, 0.4, 0.01], "limiting_hop_bows_by_Å": 0.8}}, "structure": {"cell": {"a": 5.79}, "sites": [["Al", "4e", 0.2591, 0.2591, 0.2591], ["Sb", "1a", 0, 0, 0], ["As", "3c", 0, 0.5, 0.5]], "relaxed_in": "r²SCAN+rVV10", "starting_structure": "an ordered model of a disordered alloy, made by putting other elements into a structure from the Materials Project or the Crystallography Open Database and relaxing it with the learned potential PET-OMat"}, "ground_state": {"method": "r²SCAN+rVV10", "program": "dft", "energy_above_hull_meV_per_atom": 30, "magnetic_order": "none"}, "notes_on_the_results": {"notes": ["The barrier isn't corrected for the strain between the defect and its periodic copies, which is often worth 0.1 eV. The potential's correction, from a cell of 256 atoms (20.1 Å), wasn't applied, since the potential is too far from r²SCAN+rVV10 here. By a sum over point charges, the charge's interaction with its copies makes the barrier too high by about 1.2 eV divided by the static permittivity, which wasn't calculated.", "On the potential's vacancy and saddle, r²SCAN+rVV10 found forces of 0.23 eV/Å (rms). Relaxing them in r²SCAN+rVV10 moved atoms by up to 0.11 Å. That took 3 steps for the vacancy and 1 step for the saddle.", "In the supercell the potential has 1.58 eV for the saddle that limits its own easiest path, and on the same structures, with no atom moved, a second potential, PET-OMat, has 1.41 eV.", "The search follows a limited number of forms and hops, and can miss a lower path. Of 4 candidate hops, 3 were followed to a saddle."]}, "run_times": {"this_property": ["The learned potential PET-MAD, relaxations and nudged elastic bands for a vacancy's hops (63 atoms, at least 3 paths, minima and saddles relaxed again with 255 atoms): 93 s on 16 vCPUs (Intel Xeon).", "The learned potential PET-MAD, finite-difference Hessian to precondition DFT's steps, 4 runs (63 atoms): 37 to 47 s each on 4 vCPUs (Intel Xeon), summing to 2.6 min.", "r²SCAN+rVV10 single point, 25 runs (63 atoms, 1 k-point, charged cell): 16 to 29 s each on 4 vCPUs (AMD EPYC), summing to 7.9 min.", "Together these used 67 vCPU-minutes."]}}